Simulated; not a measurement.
{"formula": "Sr2AuZn4Ga3", "space_group": "P-4m2", "property": "relaxed structure and formation energy", "method": {"name": "r²SCAN", "program": "dft", "known_error": "On alloys and other crystals with few anions or none in our tests, it missed measured formation enthalpies by 0.05 eV per atom and volumes by 1.5% on average. Its competing phases and elements may have used any of our builds. Put on one zero, their energies agreed within 0.13 meV per atom in nine of ten, but about one magnetic run in fifty ended in another state."}, "notes": ["A learned potential took the relaxation's first steps, and DFT finished it. No distortion of lower symmetry was looked for, except any that an order of spins or orbitals brings, so the crystal may be unstable against one.", "The values with spin–orbit coupling rest on a further run, with no atom moved. All the others leave it out.", "The hull is built from a list of measured and predicted phases of these elements, in the same method. Most of those were relaxed by a learned potential and then loosely by DFT, which in a few left the potential's cell as it was.", "In our tests the cohesive energies of 22 transition metals missed by 0.4 eV per atom on average, and a compound carries its elements' errors in proportion.", "The states at the Fermi level are averaged over about 0.1 eV.", "A label such as Zn1 counts that element's sites, in the structure's order.", "The formation energy is relative to fcc Sr (ferromagnetic in r²SCAN, unlike the real metal; the moments lower that metal by about 8 meV per Sr atom), fcc Au, hcp Zn and α-Ga.", "Our list of phases has no other structure of this formula, so none was compared."], "structure": {"cell": {"a": 4.4, "c": 10.558}, "sites": [["Sr", "2g", 0, 0.5, 0.2504], ["Au", "1a", 0, 0, 0], ["Zn", "1c", 0.5, 0.5, 0.5], ["Zn", "1d", 0, 0, 0.5], ["Zn", "2g", 0, 0.5, 0.869], ["Ga", "1b", 0.5, 0.5, 0], ["Ga", "2g", 0, 0.5, 0.6292]], "relaxed_in": "r²SCAN", "before_relaxation": {"source": "a calculated one from the Alexandria database", "space_group": "P-4m2", "cell": {"a": 4.457, "c": 10.671}, "sites": [["Sr", "2g", 0, 0.5, 0.2505], ["Au", "1a", 0, 0, 0], ["Zn", "1c", 0.5, 0.5, 0.5], ["Zn", "1d", 0, 0, 0.5], ["Zn", "2g", 0, 0.5, 0.8679], ["Ga", "1b", 0.5, 0.5, 0], ["Ga", "2g", 0, 0.5, 0.6297]]}}, "values": {"formation_energy_eV_per_atom": -0.422, "energy_above_hull_meV_per_atom": 39, "cohesive_energy_eV_per_atom": 2.56, "band_gap_eV": 0.0, "states_at_fermi_level_per_eV_per_atom": 0.48, "unenhanced_sommerfeld_coefficient_mJ_per_K2_per_mol_of_atoms": 1.12, "density_g_per_cm3": 6.85, "volume_Å3_per_atom": 20.44, "magnetic_order": "none", "formation_energy_with_spin_orbit_eV_per_atom": -0.425, "band_gap_with_spin_orbit_eV": 0.0, "states_at_fermi_level_with_spin_orbit_per_eV_per_atom": 0.47, "dimensions_of_bonding": 3, "is_polar": false, "nearest_neighbours_Å": {"Zn–Ga": 2.53, "Au–Zn": 2.6, "Sr–Zn": 3.36}, "neighbours": {"Sr": "8 Zn (4 at 3.36 and 4 at 3.43 Å), 6 Ga (4 at 3.36 and 2 at 3.44 Å) and 2 Au at 3.44 Å", "Au": "4 Zn at 2.60 Å, 4 Ga at 3.11 Å and 4 Sr at 3.44 Å [distorted cuboctahedron]", "Zn1 and Zn2": "4 Ga at 2.59 Å, 4 Zn at 3.11 Å and 4 Sr at 3.43 Å [distorted cuboctahedron]", "Zn3": "3 Ga (1 at 2.53 and 2 at 2.60 Å), 2 Au at 2.60 Å and 4 Sr at 3.36 Å", "Ga1": "4 Zn at 2.60 Å, 4 Au at 3.11 Å and 4 Sr at 3.44 Å [distorted cuboctahedron]", "Ga2": "5 Zn (1 at 2.53 and 4 at 2.59 Å) and 4 Sr at 3.36 Å"}, "lowest_mixture_of_other_formulas": [{"formula": "Sr4Zn51", "space_group": "R-3", "share_of_atoms": 0.431, "formation_energy_eV_per_atom": -0.219, "structure_is_from": "the Materials Project"}, {"formula": "SrGa2", "space_group": "P6/mmm", "share_of_atoms": 0.206, "formation_energy_eV_per_atom": -0.602, "structure_is_from": "the Materials Project"}, {"formula": "SrAuGa", "space_group": "Imm2", "share_of_atoms": 0.206, "formation_energy_eV_per_atom": -0.726, "structure_is_from": "OQMD"}, {"formula": "SrAuGa3", "space_group": "Cmcm", "share_of_atoms": 0.157, "formation_energy_eV_per_atom": -0.593, "structure_is_by_analogy": true}], "energy_above_that_mixture_meV_per_atom": 39}, "notes_on_the_results": {"notes": ["No lower state came from starting with parallel spins."]}, "run_times": {"relaxation_and_ground_state": ["The learned potential PET-MAD, first guess at the structure, which DFT may not use (10 atoms): 16 s on 4 vCPUs (AMD EPYC).", "r²SCAN single point, 5 runs (10 atoms): from 14 s (192 k-points, light settings) to 27 s (432 k-points) on 4 vCPUs (AMD EPYC), summing to 1.8 min.", "r²SCAN relaxation, 2 runs (10 atoms): 12 s (196 k-points, 4 steps) and 17 s (432 k-points, 5 steps) on 16 vCPUs (AMD EPYC).", "r²SCAN single point with band energies (10 atoms, 256 k-points, bands at 121 k-points): 15 s on 16 vCPUs (AMD EPYC).", "r²SCAN single point with density of states (10 atoms, 147 k-points, 1,176-point k-mesh for the density of states): 11 s on 16 vCPUs (AMD EPYC).", "r²SCAN+SOC single point with density of states (10 atoms, 147 k-points, 1,176-point k-mesh for the density of states): 41 s on 16 vCPUs (AMD EPYC).", "Together these used 34 vCPU-minutes."]}}